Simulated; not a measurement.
{"formula": "CdGeAs2", "space_group": "I-42d", "property": "relaxed structure and ground state", "method": {"name": "r²SCAN", "program": "dft", "in_general": "The crystal is relaxed with density functional theory in a plane-wave PAW code, using r²SCAN, a meta-GGA functional, with spin. DFT starts from a learned potential's guess (PET-MAD or PET-OMat) where that lies near the starting structure, and from the starting structure too where the guess goes far. A few collinear magnetic orders are tried wherever a moment survives, and the relaxation keeps the starting symmetry unless such an order lowers it. All this is at 0 K, for perfectly ordered crystals, without zero-point energy, spin–orbit coupling, a Hubbard U or long-range dispersion forces."}, "structure": {"cell": {"a": 5.982, "c": 11.297}, "sites": [["Cd", "4a", 0, 0, 0], ["Ge", "4b", 0, 0, 0.5], ["As", "8d", 0.2787, 0.25, 0.125]], "relaxed_in": "r²SCAN", "starting_structure": "a calculated one from the Materials Project", "before_relaxation": {"space_group": "I-42d", "cell": {"a": 5.978, "c": 11.329}, "sites": [["Cd", "4a", 0, 0, 0], ["Ge", "4b", 0, 0, 0.5], ["As", "8d", 0.2788, 0.25, 0.125]]}}, "values": {"volume_Å3_per_atom": 25.26, "density_g_per_cm3": 5.5, "formation_energy_eV_per_atom": -0.151, "cohesive_energy_eV_per_atom": 2.82, "band_gap_eV": 0.1, "least_direct_gap_eV": 0.1, "magnetic_order": "none"}, "notes_on_the_results": {"notes": ["Relaxed CdGeAs₂: space group I-42d, 8 atoms in the primitive cell, 25.26 Å³ per atom, 5.50 g/cm³", "Neighbours: Cd has 4 As at 2.65 Å [CdAs₄ tetrahedron, angles 107 to 116°]. Ge has 4 As at 2.45 Å [GeAs₄ tetrahedron]. As has 2 Ge at 2.45 Å and 2 Cd at 2.65 Å.", "Formation energy: −0.151 eV per atom, from hcp Cd (space group P6_3/mmc), Ge (space group Fd-3m) and black As (space group Cmce, not its usual form).", "Magnetism: no moments survive from a start with parallel spins.", "Band gap (r²SCAN): 0.10 eV, direct, at Γ."]}, "run_times": {"this_calculation": ["r²SCAN single point, 5 runs (8 atoms): from 6 s (75 k-points, light settings) to 28 s (75 k-points, spin-polarised) on 4 vCPUs, summing to 75 s.", "r²SCAN relaxation (8 atoms, 200 k-points, 4 steps): 80 s on 4 vCPUs (Intel Xeon).", "r²SCAN single point with band energies, 4 runs (8 atoms, 147 k-points): from 8 s (bands at 3 k-points) to 23 s (bands at 70 k-points) on 4 vCPUs (AMD EPYC), summing to 49 s.", "Together these used 14 vCPU-minutes."]}}